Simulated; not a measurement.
{"formula": "Ca2YAu3", "space_group": "Cmmm", "property": "plasma frequency and Fermi velocity", "method": {"name": "r²SCAN", "program": "The DFT code and BoltzTraP2 26.3.1", "known_error": "In our tests on 28 metals, its plasma frequencies missed the measured ones by 13% in the median and were mostly too high, most of all in the magnets Fe and FeSn, at 1.7 and 2.6 times the measured."}, "notes": ["BoltzTraP2 interpolated the bands from 1640 irreducible k-points. The sums over the Fermi surface are at 300 K, without spin–orbit coupling. The plasma frequency is Drude's, unscreened. All electrons are taken to have one mean free path λ, which isn't calculated. Correlations that make electrons heavier are left out."], "structure": {"cell": {"a": 5.075, "b": 15.42, "c": 3.57}, "sites": [["Ca", "4i", 0, 0.3311, 0], ["Y", "2a", 0, 0, 0], ["Au", "2c", 0.5, 0, 0.5], ["Au", "4j", 0, 0.1569, 0.5]], "relaxed_in": "r²SCAN", "starting_structure": "a calculated one from the Alexandria database"}, "values": {"plasma_frequency_eV": 5.31, "rms_fermi_velocity_1e5_m_per_s": 6.58, "resistivity_times_mean_free_path_1e-16_ohm_m2": 12.5, "lowest_plasma_frequency_eV": 4.48, "highest_plasma_frequency_eV": 5.74, "resistivity_times_mean_free_path_along_best_axis_1e-16_ohm_m2": 10.8, "resistivity_times_mean_free_path_along_worst_axis_1e-16_ohm_m2": 17.1}, "ground_state": {"method": "r²SCAN", "program": "dft", "energy_above_hull_meV_per_atom": 29, "magnetic_order": "none"}, "notes_on_the_results": {"notes": ["The plasma frequency is 5.74 eV along c, 5.62 along a and 4.48 along b, with a root mean square of 5.31. On their own k-mesh, these sums have 0.58 states per eV and atom at the Fermi level.", "The resistivity times λ is 10.8 × 10⁻¹⁶ Ω m² along c, 11.3 along a and 17.1 along b, with a harmonic mean of 12.5."]}, "run_times": {"this_property": ["r²SCAN single point with band energies (6 atoms, 320 k-points, bands at 100 k-points): 16 s on 4 vCPUs (AMD EPYC).", "r²SCAN single point with band energies, 6 runs (6 atoms, 320 k-points): from 7 s (bands at 238 k-points) to 22 s (bands at 1,640 k-points) on 16 vCPUs (AMD EPYC), summing to 71 s.", "BoltzTraP2, band interpolation and Boltzmann transport, 4 runs (6 atoms, 5 bands): from 8 s (100 irreducible k-points) to 21 s (1,640 irreducible k-points) on 4 vCPUs (AMD EPYC), summing to 48 s.", "Together these used 23 vCPU-minutes."]}}